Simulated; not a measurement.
{"formula": "Sb3SeBr7", "space_group": "P3m1", "property": "relaxed structure and formation energy", "method": {"name": "r²SCAN+rVV10", "program": "our DFT code", "known_error": "On layered crystals in our tests, it missed measured formation enthalpies by 0.08 eV per atom and volumes by 1.9% on average. Its competing phases and elements may have used any of our builds. Put on one zero, their energies agreed within 0.13 meV per atom in nine of ten, but about one magnetic run in fifty ended in another state."}, "notes": ["The values with spin–orbit coupling rest on a further run, with no atom moved. All the others leave it out. In our tests on six compounds, our DFT code and VASP differed by 0.01 eV per atom on average in the coupling's effect on the formation energy.", "The hull is built from a list of measured and predicted phases of these elements, in the same method. Most of those were relaxed by a learned potential and then loosely by DFT, which in a few left the potential's cell as it was.", "A label such as Br1 counts that element's sites, in the structure's order.", "The formation energy is relative to rhombohedral Sb, trigonal Se and solid Br₂.", "The gap of a halide in r²SCAN+rVV10 is typically 25 to 35% too narrow, by our tests.", "With spin–orbit coupling a gap in r²SCAN+rVV10 is usually too narrow, so it needn't be nearer the real one than the gap without."], "values": {"formation_energy_eV_per_atom": -0.585, "energy_above_hull_meV_per_atom": 32, "cohesive_energy_eV_per_atom": 2.54, "band_gap_eV": 1.93, "gap_is_direct": false, "least_direct_gap_eV": 2.15, "density_g_per_cm3": 4.7, "volume_Å3_per_atom": 32.24, "magnetic_order": "none", "formation_energy_with_spin_orbit_eV_per_atom": -0.575, "band_gap_with_spin_orbit_eV": 1.8, "least_direct_gap_with_spin_orbit_eV": 2.02, "dimensions_of_bonding": 2, "is_polar": true, "nearest_neighbours_Å": {"Sb–Se": 2.75, "Sb–Br": 2.82}, "neighbours": {"Sb": "1 Se at 2.75 Å and 5 Br (2 at 2.82, 2 at 2.84 and 1 at 3.01 Å) [SbSeBr₅ octahedron]", "Se": "3 Sb at 2.75 Å", "Br1": "3 Sb at 3.01 Å", "Br2": "2 Sb at 2.84 Å (93° apart)", "Br3": "2 Sb at 2.82 Å (88° apart)"}, "shortest_distances_of_other_pairs_Å": {"Sb–Sb": 3.91}, "lowest_mixture_of_other_formulas": [{"formula": "SbBr3", "space_group": "Pnma", "share_of_atoms": 0.727, "formation_energy_eV_per_atom": -0.663, "structure_is_from": "the Materials Project"}, {"formula": "SbSeBr", "space_group": "Pnma", "share_of_atoms": 0.273, "formation_energy_eV_per_atom": -0.494, "structure_is_from": "the Materials Project"}], "energy_above_that_mixture_meV_per_atom": 32}, "structure": {"cell": {"a": 8.016, "c": 6.372}, "sites": [["Sb", "3d", 0.1624, 0.8376, 0], ["Se", "1a", 0, 0, 0.2471], ["Br", "1b", "1/3", "2/3", 0.7103], ["Br", "3d", 0.5026, 0.4974, 0.2485], ["Br", "3d", 0.8347, 0.1653, 0.7391]], "relaxed_in": "r²SCAN+rVV10", "before_relaxation": {"source": "a calculated one, made by putting other elements into a structure from the Materials Project or the Crystallography Open Database and relaxing it with the learned potential PET-OMat", "space_group": "P3m1", "cell": {"a": 8.207, "c": 7.247}, "sites": [["Sb", "3d", 0.1619, 0.8381, 0], ["Se", "1a", 0, 0, 0.2181], ["Br", "1b", "1/3", "2/3", 0.7463], ["Br", "3d", 0.4971, 0.5029, 0.2199], ["Br", "3d", 0.8381, 0.1619, 0.7713]]}}, "notes_on_the_results": {"notes": ["DFT reaches this structure both by itself and after a learned potential has taken the relaxation's first steps. No distortion of lower symmetry was looked for, except any that an order of spins or orbitals brings, so the crystal may be unstable against one.", "Through its 1 Se and 5 Br, Sb shares edges with 4 Sb.", "The strongest bonds, judged by their lengths, form layers, and the shortest contact between those is Br–Br at 3.77 Å.", "Another structure of this formula, one from Alexandria in space group Cm, lies 5 meV per atom below the crystal. That structure has a formation energy of −0.590 eV per atom and 33.0 Å³ per atom, and is listed with 11 atoms in its primitive cell. On its own mesh of k-points, that structure's gap is 2.1 eV in r²SCAN+rVV10.", "No moments survive from a start with parallel spins.", "The band gap is indirect, from K to A. The least direct gap lies at A."]}, "run_times": {"relaxation_and_ground_state": ["The learned potential PET-MAD, first guess at the structure, which DFT may not use (11 atoms): 17 s on 4 vCPUs (AMD EPYC).", "Our DFT code, r²SCAN+rVV10 single point, 3 runs (11 atoms): from 17 s (3×3×3 k-mesh) to 22 s (36 k-points, spin-polarised) on 4 vCPUs (Intel Xeon), summing to 59 s.", "Our DFT code, r²SCAN+rVV10 relaxation, 4 runs (11 atoms): from 10 s (3×3×3 k-mesh, 2 steps) to 30 s (36 k-points, 8 steps) on 4 vCPUs (Intel Xeon), summing to 75 s.", "Our DFT code, r²SCAN+rVV10 relaxation (11 atoms, 150 k-points, 2 steps): 10 s on 16 vCPUs (Intel Xeon).", "Our DFT code, r²SCAN+rVV10 single point with band energies, 2 runs (11 atoms, 36 k-points): 9 s (bands at 58 k-points) and 12 s (bands at 46 k-points) on 16 vCPUs.", "Our DFT code, r²SCAN+rVV10+SOC single point with band energies, 2 runs (11 atoms, 3×3×3 k-mesh): 6 s (bands at 10 k-points) and 16 s (with a search for the band edges over many further k-points) on 16 vCPUs.", "Together these used 24 vCPU-minutes."]}}